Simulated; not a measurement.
{"formula": "Co2Pt9Zn", "space_group": "P4/mmm", "property": "band gap", "method": {"name": "HSE06, without phonons or spin–orbit coupling", "program": "dft", "known_error": "In our tests HSE06 closed several narrow gaps, of up to 0.3 eV, and an optical one of 0.75 eV. A zero can also be false where the real crystal has a lower symmetry."}, "notes": ["The remaining notes are on the crystal's structure and ground state.", "r²SCAN can give a metal moments that are too large, or that the real one lacks, and can choose the wrong order."], "structure": {"cell": {"a": 3.88, "c": 11.62}, "sites": [["Co", "2g", 0, 0, 0.333], ["Pt", "1c", 0.5, 0.5, 0], ["Pt", "2e", 0, 0.5, 0.5], ["Pt", "2h", 0.5, 0.5, 0.3341], ["Pt", "4i", 0, 0.5, 0.1687], ["Zn", "1a", 0, 0, 0]], "relaxed_in": "r²SCAN", "starting_structure": "a calculated one from the Alexandria database"}, "values": {"band_gap_eV": 0.0}, "ground_state": {"method": "r²SCAN", "program": "dft", "energy_above_hull_meV_per_atom": 0, "band_gap_eV": 0.0, "band_gap_with_spin_orbit_eV": 0.0, "magnetic_order": "ferromagnetic"}, "notes_on_the_results": {"notes": ["Neither spin has a gap at the Fermi level in HSE06."]}, "run_times": {"this_property": ["HSE06 single point with band energies (12 atoms, 147 k-points, bands at 13 k-points, spin-polarised): 2.1 min on 16 vCPUs (Intel Xeon).", "HSE06 single point (12 atoms, 147 k-points, spin-polarised): 1.8 min on 16 vCPUs (Intel Xeon).", "Together these used 63 vCPU-minutes."]}}